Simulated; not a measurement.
{"series": "Responses to fields and strains: AlN with 4 X on cation sites and 4 Zr on cation sites, in a cell of 48 formula units, as a film at -1% strain", "what_changes": "the element X", "about": "These values are gathered from the members' own records, and the series may have further members that aren't given here. A pair of members is compared in the methods that have both. The methods disagree on it if two put it in opposite orders, each by more than any stated margin, and it's otherwise too close to tell if one is within that margin. Signs are counted likewise. A percentage is null where the mean size is within the margin. Agreement between methods doesn't show that they're right.", "quantities": [{"quantity": "the wurtzite phase's static permittivity along c", "methods_and_checks": ["DFT, for one domain at 0 K, from structures that the learned potential PET-MAD proposed. Each functional has its own relaxations. Against measurements, the static permittivity of stress-free cells in r²SCAN+rVV10 had errors of −35 to +15% (9 values) in AlN and its alloys."], "members": [{"member": "Mg", "r²SCAN+rVV10": 10.82, "r²SCAN": 10.86, "PBEsol": 11.61, "LDA": 11.33}, {"member": "Ca", "r²SCAN+rVV10": 11.01, "r²SCAN": 11.05, "PBEsol": 11.78, "LDA": 11.5}, {"member": "Zn", "r²SCAN+rVV10": 11.4, "r²SCAN": 11.48, "PBEsol": 12.25, "LDA": 11.91}], "agreement": {"margin": 0.05, "all methods": {"on_each_member's_sign": {"agree": 3, "disagree": 0}, "on_each_pair's_order": {"agree": 3, "disagree": 0}}, "r²SCAN against r²SCAN+rVV10": {"on_each_member's_sign": {"agree": 3, "disagree": 0}, "on_each_pair's_order": {"agree": 3, "disagree": 0}, "mean_difference": 0.0533, "mean_absolute_difference_as_percent_of_the_mean_size": 0.5, "mean_absolute_difference_in_changes_between_members_as_percent_of_their_mean_size": 6.9}, "PBEsol against r²SCAN+rVV10": {"on_each_member's_sign": {"agree": 3, "disagree": 0}, "on_each_pair's_order": {"agree": 3, "disagree": 0}, "mean_difference": 0.803, "mean_absolute_difference_as_percent_of_the_mean_size": 7.3, "mean_absolute_difference_in_changes_between_members_as_percent_of_their_mean_size": 13.8}, "LDA against r²SCAN+rVV10": {"on_each_member's_sign": {"agree": 3, "disagree": 0}, "on_each_pair's_order": {"agree": 3, "disagree": 0}, "mean_difference": 0.503, "mean_absolute_difference_as_percent_of_the_mean_size": 4.5, "mean_absolute_difference_in_changes_between_members_as_percent_of_their_mean_size": 3.4}}}, {"quantity": "the wurtzite phase's e33, in C/m²", "methods_and_checks": ["DFT, for one domain at 0 K, from structures that the learned potential PET-MAD proposed. Each functional has its own relaxations. Against measurements, the constants e of stress-free cells in r²SCAN+rVV10 had errors of −13 to +24% (14 values) in AlN and its alloys."], "members": [{"member": "Mg", "r²SCAN+rVV10": 1.69, "r²SCAN": 1.64, "PBEsol": 1.77, "LDA": 1.85}, {"member": "Ca", "r²SCAN+rVV10": 1.5, "r²SCAN": 1.45, "PBEsol": 1.59, "LDA": 1.67}, {"member": "Zn", "r²SCAN+rVV10": 1.56, "r²SCAN": 1.51, "PBEsol": 1.66, "LDA": 1.73}], "agreement": {"margin": 0.015, "all methods": {"on_each_member's_sign": {"agree": 3, "disagree": 0}, "on_each_pair's_order": {"agree": 3, "disagree": 0}}, "r²SCAN against r²SCAN+rVV10": {"on_each_member's_sign": {"agree": 3, "disagree": 0}, "on_each_pair's_order": {"agree": 3, "disagree": 0}, "mean_difference": -0.05, "mean_absolute_difference_as_percent_of_the_mean_size": 3.2, "mean_absolute_difference_in_changes_between_members_as_percent_of_their_mean_size": 0.0}, "PBEsol against r²SCAN+rVV10": {"on_each_member's_sign": {"agree": 3, "disagree": 0}, "on_each_pair's_order": {"agree": 3, "disagree": 0}, "mean_difference": 0.09, "mean_absolute_difference_as_percent_of_the_mean_size": 5.7, "mean_absolute_difference_in_changes_between_members_as_percent_of_their_mean_size": 10.5}, "LDA against r²SCAN+rVV10": {"on_each_member's_sign": {"agree": 3, "disagree": 0}, "on_each_pair's_order": {"agree": 3, "disagree": 0}, "mean_difference": 0.167, "mean_absolute_difference_as_percent_of_the_mean_size": 10.5, "mean_absolute_difference_in_changes_between_members_as_percent_of_their_mean_size": 5.3}}}, {"quantity": "the wurtzite phase's d33 with its plane clamped, in pm/V", "methods_and_checks": ["DFT, for one domain at 0 K, from structures that the learned potential PET-MAD proposed. Each functional has its own relaxations. Against measurements, the constants d of stress-free cells in r²SCAN+rVV10 had errors of −22 to +28% (9 values) in AlN and its alloys."], "members": [{"member": "Mg", "r²SCAN+rVV10": 5.11, "r²SCAN": 4.95, "PBEsol": 5.83, "LDA": 5.85}, {"member": "Ca", "r²SCAN+rVV10": 4.82, "r²SCAN": 4.65, "PBEsol": 5.54, "LDA": 5.59}, {"member": "Zn", "r²SCAN+rVV10": 4.48, "r²SCAN": 4.33, "PBEsol": 5.15, "LDA": 5.14}], "agreement": {"margin": 0.05, "all methods": {"on_each_member's_sign": {"agree": 3, "disagree": 0}, "on_each_pair's_order": {"agree": 3, "disagree": 0}}, "r²SCAN against r²SCAN+rVV10": {"on_each_member's_sign": {"agree": 3, "disagree": 0}, "on_each_pair's_order": {"agree": 3, "disagree": 0}, "mean_difference": -0.16, "mean_absolute_difference_as_percent_of_the_mean_size": 3.3, "mean_absolute_difference_in_changes_between_members_as_percent_of_their_mean_size": 3.2}, "PBEsol against r²SCAN+rVV10": {"on_each_member's_sign": {"agree": 3, "disagree": 0}, "on_each_pair's_order": {"agree": 3, "disagree": 0}, "mean_difference": 0.703, "mean_absolute_difference_as_percent_of_the_mean_size": 14.6, "mean_absolute_difference_in_changes_between_members_as_percent_of_their_mean_size": 7.9}, "LDA against r²SCAN+rVV10": {"on_each_member's_sign": {"agree": 3, "disagree": 0}, "on_each_pair's_order": {"agree": 3, "disagree": 0}, "mean_difference": 0.723, "mean_absolute_difference_as_percent_of_the_mean_size": 15.1, "mean_absolute_difference_in_changes_between_members_as_percent_of_their_mean_size": 17.5}}}, {"quantity": "the wurtzite phase's thickness coupling kt², in %", "methods_and_checks": ["DFT, for one domain at 0 K, from structures that the learned potential PET-MAD proposed. Each functional has its own relaxations. Against measurements, the coupling of stress-free cells in r²SCAN+rVV10 had errors of −4 to +94% (7 values) in AlN and its alloys."], "members": [{"member": "Mg", "r²SCAN+rVV10": 8.3, "r²SCAN": 7.8, "PBEsol": 9.1, "LDA": 9.7}, {"member": "Ca", "r²SCAN+rVV10": 6.9, "r²SCAN": 6.4, "PBEsol": 7.8, "LDA": 8.4}, {"member": "Zn", "r²SCAN+rVV10": 6.5, "r²SCAN": 6.0, "PBEsol": 7.3, "LDA": 7.8}], "agreement": {"margin": 0.15, "all methods": {"on_each_member's_sign": {"agree": 3, "disagree": 0}, "on_each_pair's_order": {"agree": 3, "disagree": 0}}, "r²SCAN against r²SCAN+rVV10": {"on_each_member's_sign": {"agree": 3, "disagree": 0}, "on_each_pair's_order": {"agree": 3, "disagree": 0}, "mean_difference": -0.5, "mean_absolute_difference_as_percent_of_the_mean_size": 6.9, "mean_absolute_difference_in_changes_between_members_as_percent_of_their_mean_size": 0.0}, "PBEsol against r²SCAN+rVV10": {"on_each_member's_sign": {"agree": 3, "disagree": 0}, "on_each_pair's_order": {"agree": 3, "disagree": 0}, "mean_difference": 0.833, "mean_absolute_difference_as_percent_of_the_mean_size": 11.5, "mean_absolute_difference_in_changes_between_members_as_percent_of_their_mean_size": 5.6}, "LDA against r²SCAN+rVV10": {"on_each_member's_sign": {"agree": 3, "disagree": 0}, "on_each_pair's_order": {"agree": 3, "disagree": 0}, "mean_difference": 1.4, "mean_absolute_difference_as_percent_of_the_mean_size": 19.4, "mean_absolute_difference_in_changes_between_members_as_percent_of_their_mean_size": 11.1}}}, {"quantity": "the wurtzite phase's C33, in GPa", "methods_and_checks": ["DFT, for one domain at 0 K, from structures that the learned potential PET-MAD proposed. Each functional has its own relaxations. Against measurements, the stiffness of stress-free cells in r²SCAN+rVV10 had errors of −16 to +14% (19 values) in AlN and its alloys."], "members": [{"member": "Mg", "r²SCAN+rVV10": 331.0, "r²SCAN": 331.0, "PBEsol": 304.0, "LDA": 317.0}, {"member": "Ca", "r²SCAN+rVV10": 312.0, "r²SCAN": 311.0, "PBEsol": 287.0, "LDA": 299.0}, {"member": "Zn", "r²SCAN+rVV10": 349.0, "r²SCAN": 348.0, "PBEsol": 322.0, "LDA": 337.0}], "agreement": {"margin": 1.5, "all methods": {"on_each_member's_sign": {"agree": 3, "disagree": 0}, "on_each_pair's_order": {"agree": 3, "disagree": 0}}, "r²SCAN against r²SCAN+rVV10": {"on_each_member's_sign": {"agree": 3, "disagree": 0}, "on_each_pair's_order": {"agree": 3, "disagree": 0}, "mean_difference": -0.667, "mean_absolute_difference_as_percent_of_the_mean_size": 0.2, "mean_absolute_difference_in_changes_between_members_as_percent_of_their_mean_size": 2.7}, "PBEsol against r²SCAN+rVV10": {"on_each_member's_sign": {"agree": 3, "disagree": 0}, "on_each_pair's_order": {"agree": 3, "disagree": 0}, "mean_difference": -26.3, "mean_absolute_difference_as_percent_of_the_mean_size": 8.0, "mean_absolute_difference_in_changes_between_members_as_percent_of_their_mean_size": 5.4}, "LDA against r²SCAN+rVV10": {"on_each_member's_sign": {"agree": 3, "disagree": 0}, "on_each_pair's_order": {"agree": 3, "disagree": 0}, "mean_difference": -13.0, "mean_absolute_difference_as_percent_of_the_mean_size": 3.9, "mean_absolute_difference_in_changes_between_members_as_percent_of_their_mean_size": 5.4}}}]}